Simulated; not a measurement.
{"formula": "InTe3", "space_group": "Cmcm", "property": "relaxed structure and formation energy", "method": {"name": "r²SCAN+rVV10", "program": "dft", "known_error": "On layered crystals in our tests, it missed measured formation enthalpies by 0.08 eV per atom and volumes by 1.9% on average. Its competing phases and elements may have used any of our builds. Put on one zero, their energies agreed within 0.13 meV per atom in nine of ten, but about one magnetic run in fifty ended in another state."}, "notes": ["A learned potential took the relaxation's first steps, and DFT finished it. No distortion of lower symmetry was looked for, except any that an order of spins or orbitals brings, so the crystal may be unstable against one.", "The values with spin–orbit coupling rest on a further run, with no atom moved. All the others leave it out.", "The hull is built from a list of measured and predicted phases of these elements, in the same method. Most of those were relaxed by a learned potential and then loosely by DFT, which in a few left the potential's cell as it was.", "The states at the Fermi level are averaged over about 0.1 eV.", "A label such as Te1 counts that element's sites, in the structure's order.", "The formation energy is relative to fcc In and trigonal Te.", "Our list of phases has no other structure of this formula, so none was compared."], "caution": "Some of these results are doubtful; see the notes after them.", "structure": {"cell": {"a": 4.387, "b": 25.62, "c": 4.371}, "sites": [["In", "4c", 0, 0.1896, 0.25], ["Te", "4c", 0, 0.0746, 0.25], ["Te", "4c", 0, 0.3036, 0.25], ["Te", "4c", 0, 0.4332, 0.25]], "relaxed_in": "r²SCAN+rVV10", "before_relaxation": {"source": "a calculated one from the Alexandria database", "space_group": "P2_1/m", "cell": {"a": 4.429, "b": 4.404, "c": 13.285, "beta": 90.77}, "sites": [["In", "2e", 0.2455, 0.25, 0.3812], ["Te", "2e", 0.2418, 0.25, 0.1537], ["Te", "2e", 0.2539, 0.25, 0.6041], ["Te", "2e", 0.2582, 0.25, 0.8608]]}}, "values": {"formation_energy_eV_per_atom": -0.191, "energy_above_hull_meV_per_atom": 79, "cohesive_energy_eV_per_atom": 2.73, "band_gap_eV": 0.0, "states_at_fermi_level_per_eV_per_atom": 0.35, "unenhanced_sommerfeld_coefficient_mJ_per_K2_per_mol_of_atoms": 0.82, "density_g_per_cm3": 6.73, "volume_Å3_per_atom": 30.7, "magnetic_order": "none", "formation_energy_with_spin_orbit_eV_per_atom": -0.191, "band_gap_with_spin_orbit_eV": 0.0, "states_at_fermi_level_with_spin_orbit_per_eV_per_atom": 0.36, "dimensions_of_bonding": 2, "is_polar": false, "nearest_neighbours_Å": {"In–Te": 2.92, "Te–Te": 3.1}, "neighbours": {"In": "6 Te (1 at 2.92, 1 at 2.95 and 4 at 3.10 Å) [InTe₆ octahedron, angles 87 to 93°]", "Te1": "1 In at 2.95 Å and 4 Te at 3.10 Å", "Te2": "5 In (1 at 2.92 and 4 at 3.10 Å) and 1 Te at 3.32 Å", "Te3": "5 Te (4 at 3.10 and 1 at 3.32 Å)"}, "lowest_mixture_of_other_formulas": [{"formula": "In2Te5", "space_group": "I4/m", "share_of_atoms": 0.875, "formation_energy_eV_per_atom": -0.309, "structure_is_by_analogy": true}, {"formula": "Te", "share_of_atoms": 0.125}], "energy_above_that_mixture_meV_per_atom": 79}, "notes_on_the_results": {"notes": ["The crystal's relaxation moved far from the starting structure.", "The crystal's relaxation began in space group P2_1/m with 8 atoms in the primitive cell, and ended within 0.03 Å of the higher symmetry of space group Cmcm.", "Through its 6 Te, In shares edges with 8 In, and corners with 4 In (In–Te–In 174°).", "The strongest bonds, judged by their lengths, form layers, and the shortest contact between those is Te–Te at 4.06 Å.", "No lower state came from starting with parallel or opposed spins."]}, "run_times": {"relaxation_and_ground_state": ["The learned potential PET-MAD, first guess at the structure, which DFT may not use (8 atoms): 14 s on 4 vCPUs (AMD EPYC).", "r²SCAN+rVV10 single point, 5 runs (8 atoms): from 10 s (140 k-points, light settings) to 15 s (144 k-points, light settings) on 4 vCPUs (AMD EPYC), summing to 66 s.", "r²SCAN+rVV10 single point, 7 runs (spin-polarised, light settings): from 7 s (8 atoms, 140 k-points) to 19 s (16 atoms, 72 k-points) on 16 vCPUs (AMD EPYC), summing to 78 s.", "r²SCAN+rVV10 relaxation, 3 runs (8 atoms): from 24 s (168 k-points, 9 steps) to 37 s (144 k-points, 16 steps) on 16 vCPUs (AMD EPYC), summing to 97 s.", "r²SCAN+rVV10 single point with band energies (8 atoms, 196 k-points, bands at 270 k-points): 8 s on 16 vCPUs (AMD EPYC).", "r²SCAN+rVV10 single point with density of states (8 atoms, 98 k-points, 784-point k-mesh for the density of states): 11 s on 16 vCPUs (AMD EPYC).", "r²SCAN+rVV10+SOC single point with density of states (8 atoms, 98 k-points, 784-point k-mesh for the density of states): 36 s on 16 vCPUs (AMD EPYC).", "Together these used 67 vCPU-minutes."]}}